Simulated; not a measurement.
{"formula": "AgZnPO4", "space_group": "P2_1/c", "property": "point defect", "of": {"defect": "interstitial O"}, "method": {"name": "r²SCAN supercell at one k-point, searched from several starting structures in PBEsol, corrected for its size, and set against HSE06's band edges", "program": "VASP 6.6.1, with our DFT code for the band edges and the permittivity, and pydefect 0.10.1 for the correction"}, "notes": ["Charges from +2 to −2 were calculated, in a supercell of 112 atoms whose images lie 12.5 Å apart. There, at one mean-value k-point, away from Γ, VASP relaxed 18 defect structures with PBEsol, and then, with r²SCAN, the best at each charge that the defect held. A relaxation stops, often at its first step in the second functional, once it is predicted to gain under 4 meV more in the first or 8 meV in the second, and that gain is counted. One that runs out of steps may have up to 50 meV left. The size correction (after Kumagai and Oba) uses a static permittivity of 5.9 to 7.4 by axis.", "O₂ is taken as no richer than at 1000 K and 1 bar, and all else is at 0 K.", "The remaining notes are on the crystal's structure and ground state.", "r²SCAN puts Cu's and Ag's filled d levels too high, so such a compound's gap is typically 0.8 to 1.5 eV too narrow, and can close."], "caution": "Some of these results are doubtful; see the notes after them.", "structure": {"cell": {"a": 5.119, "b": 10.447, "c": 8.871, "beta": 124.08}, "sites": [["Ag", "4e", 0.1705, 0.1058, 0.4843], ["Zn", "4e", 0.3429, 0.6579, 0.5262], ["P", "4e", 0.3853, 0.1059, 0.2066], ["O", "4e", 0.0709, 0.1221, 0.1905], ["O", "4e", 0.3509, 0.671, 0.1155], ["O", "4e", 0.351, 0.1645, 0.0377], ["O", "4e", 0.4771, 0.5371, 0.7237]], "relaxed_in": "r²SCAN", "starting_structure": "a measured one from the Crystallography Open Database"}, "values": {"host_band_gap_eV": 3.59, "stable_charges": [1, 0, -1, -2], "transition_levels": [{"charges": "+1/0", "above_valence_band_eV": 0.66, "below_conduction_band_eV": 2.93}, {"charges": "0/-1", "above_valence_band_eV": 1.82, "below_conduction_band_eV": 1.77}, {"charges": "-1/-2", "above_valence_band_eV": 2.87, "below_conduction_band_eV": 0.72}], "formation_energy_with_fermi_level_at_valence_band_top_eV": {"+1": 2.12, "0": 2.79, "-1": 4.61, "-2": 7.48}, "formation_energy_with_fermi_level_in_mid_gap_eV": 2.79, "growth_for_these_energies": {"favours_the_defect": "most", "chemical_potentials_from_elements_at_0_K_eV": {"O": -1.1}, "in_equilibrium_with": ["O₂ gas at 1000 K and 1 bar"]}, "opposite_growth": {"chemical_potentials_from_elements_at_0_K_eV": {"O": -1.17}, "in_equilibrium_with": ["elemental Ag", "solid Zn₂P₂O₇ from the Materials Project"], "adds_to_formation_energy_eV": 0.07}, "unpaired_electrons": {"+1": 1, "0": null, "-1": 1, "-2": 0}, "capture_of_a_carrier": {"charge_before": -1, "captures": "hole", "zero_phonon_line_eV": 1.82, "relaxation_energy_eV": 0.84, "mean_phonon_energy_meV": 26, "huang_rhys_factor": 31.9, "classical_barrier_to_nonradiative_capture_eV": 0.29, "emission_peak_if_radiative_eV": 0.98, "emission_width_at_300_K_eV": 0.51}}, "ground_state": {"method": "r²SCAN", "program": "our DFT code", "energy_above_hull_meV_per_atom": 0, "magnetic_order": "none"}, "notes_on_the_results": {"notes": ["Aligned by the mean electrostatic potential, HSE06's valence-band top lies 0.90 eV below r²SCAN's, and its conduction-band bottom 0.47 eV above r²SCAN's, whose gap is 2.22 eV with the supercell's settings. Unless it is said below, a deep level stays put while those edges move, so its depth changes by that edge's shift.", "At a charge of −2, it has 1 Zn at 1.93 Å and 3 Ag at 2.28 to 2.32 Å, and 2 O atoms have moved 0.9 to 1.2 Å away from it. At a charge of −1, with one unpaired electron and 57% of the atoms' spin on one O, it has 1 Zn at 2.02 Å and 3 Ag at 2.25 to 2.38 Å, and one O atom has moved 1.1 Å away from it. At a charge of 0, with two unpaired electrons and 68% of the atoms' spin on one O and one Ag, it has 2 Ag at 2.04 to 2.08 Å. At a charge of +1, with one unpaired electron and 52% of the atoms' spin on one Ag and one O, it has 1 O at 1.50 Å.", "From its element at 0 K, whatever else that would form, it costs 1.10 eV less.", "At a charge of −1 the defect can capture a hole from the valence-band top, which frees 1.82 eV. The atoms then move, by 9.0 amu^½ Å in mass-weighted distance, and give 0.84 eV to phonons, so the emission peaks at 0.98 eV. Of that relaxation, 0.28 eV is the correction for the cell's size, mostly for the ions' polarisation beyond it. The motion and its forces are only those within the cell. By the forces that set off that motion, the phonons' mean energy is 26 meV, and so the Huang–Rhys factor is 32. That makes the band 0.35 eV wide at half its height in the cold, and 0.51 eV at 300 K. The two states' parabolas cross 0.29 eV up, which is the classical barrier to capture without light. Any error in HSE06's gap passes into these energies. Stiff modes rule the phonons' mean energy, so the Huang–Rhys factor is a lower bound. The hole is taken from its band's edge, though by this method it first traps itself in this crystal, by 0.69 eV, which would lower the zero-phonon line by as much. In our tests in GaN, this method's emission peaks were 0.15 to 0.9 eV too low.", "The spin isn't settled, since with no unpaired electrons the charge of 0 lies only about 0.13 eV higher than with two.", "With the Fermi level at the valence-band top, the formation energy is 3.62 eV at a charge of +2. By these runs that charge is never stable, and in a larger cell the defect may not keep it.", "The level (+1/0) lies inside r²SCAN's own valence band, and would leave the gap if it moved with that edge to HSE06's. By this method, the last hole at a charge of +1 is bound hardly more deeply, if at all, than one that traps itself in the perfect crystal, which gains 0.69 eV with its self-interaction avoided. So it may belong or pass to the host, and that charge may not be stable. Each charge's spin was chosen at a k-point that splits degenerate levels, and in PBEsol unless another came close there, so a higher one may be the true one. Only its likeliest places were calculated, so a lower one may have been missed. Only the nearest neighbours are listed, so longer bonds may be left out. HSE06 often makes so wide a gap too narrow, by a few tenths of an eV or, in the widest, by over 2 eV, so levels may lie further from one edge or both than is given, and one just inside the true gap may be missed. The edges' error also passes into the formation energies of charged states, and of those with a shallow or localised carrier.", "The remaining notes are on the crystal's structure and ground state.", "An estimate puts this formula's other structure higher. It rests on a stored DFT result in our DFT code's r²SCAN+rVV10, shifted by a fit to the scale of our DFT code's r²SCAN. Only the shift depends on a structure that a learned potential relaxed."], "on_the_method": {"known_error": "This sort of defect wasn't checked systematically, but donors' levels deeper than 0.1 eV were 0.4 eV from measured ones on average, and anion vacancies' 0.6 eV; formation energies were 0.5 eV off for Schottky and Frenkel pairs, nearly all in halides, and a like calculation of neutral oxygen vacancies was 0.8 eV off."}}, "run_times": {"this_property": ["Our DFT code, r²SCAN single point (28 atoms, 36 k-points): 16 s on 4 vCPUs (Intel Xeon Platinum 8488C).", "Our DFT code, HSE06 single point with band energies (28 atoms, 45 k-points, bands at 3 k-points): 7.2 min on 16 vCPUs (Intel Xeon).", "Our DFT code, r²SCAN single point with band energies (28 atoms, 72 k-points, bands at 4 k-points): 6 s on 16 vCPUs (AMD EPYC).", "Our DFT code, r²SCAN DFPT Γ-point phonons, permittivity and Born charges with their ground state (28 atoms, 54 k-points, further k-points of its own for the field's response): 3.5 min on 16 vCPUs (AMD EPYC).", "pydefect, finite-size charge corrections, 16 runs: 2 to 3 s each on 4 vCPUs, summing to 37 s.", "Its runs, timed or not, include those on the perfect crystal, and any on an element, but not those behind its hull of competing phases."]}}